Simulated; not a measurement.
{"material": "Lu6MoSb2", "space_group": "P-62m (189)", "method": "Plane-wave PAW DFT in our DFT code, on a perfect, fully ordered crystal, which may really be disordered, or stable only at another pressure or temperature. The main method, r²SCAN, relaxed it at 0 K within its space group, and searched its primitive cell for a lower electronic or magnetic state. Its Fermi surface is in r²SCAN, PBEsol, LAK (the meta-GGA of Lebeda, Aschebrock and Kümmel), HSE06 and r²SCAN with spin–orbit coupling, all from that structure and any moments, with no further search. Spin–orbit coupling is left out unless it's named. The interpolated bands were cut into sheets at a row of energies, for a thermal mean at 295 K, and Chambers's formula was summed over the electrons' semiclassical orbits on them, without magnetic breakdown. Except in any section on phonons, the scattering isn't calculated. Every state is assumed to have either the same mean free path λ or the same relaxation time, whose size then cancels from the weak-field Hall coefficient.", "definitions": "The Hall tensor R is that of E = (R B) × J, and is negative for electrons. Its mean is a third of its trace. The Hall density is 1/|eR|, from that mean, and counts the carriers only for a single round pocket. ρλ is the resistivity times an equal path, and its mean is that of the mean conductivity. The Hall mobility is the size of the mean R over the mean resistivity, so in an anisotropic metal it mixes directions. It's left out where the anisotropy is extreme, or puts it above the mobility for every choice of axes. The ballistic conductance is per area of the named plane. x lies along a, y in the plane of a and b, and z at right angles to both.", "tests": "Our tests, as shares of a Hall tensor's largest component (or of 0.5e-10 m³/C, if that is more), for assumed scattering: in the main method, finer meshes and sheets moved about 4,000 metals' tensors at 0 K by a median 0.3%, about one in 100 by over 10%, and the worst by 56%. Our own sum over the triangles stands in for the orbits where the usual sheets failed, where ρλ differs over tenfold between directions, or where the tensors at 0 and 295 K lie very far apart. In PBEsol, VASP with BoltzTraP2 repeated 131 cells of up to 8 atoms within a median 2.5% for equal paths and 5% for equal times, though a tenth were over about 20% off, and the worst 73%. The finer settings moved the mean transverse magnetoresistance at 100 T nm by a median 0.3% of itself and up to 20%, where it's over 0.001%. HSE06's k-mesh is twice as coarse as the others', and neither it nor the phonons' meshes were tested.", "lab_check": "Our Hall coefficients missed their lab check, which was fixed beforehand for equal paths. In 15 nonmagnetic compounds at room temperature, two of them silicides and none an aluminide, the main method's differed from the measured ones by a median 59%, with one sign wrong, and 5 of 14 elements' signs were wrong too. For equal times the compounds' differed by 57%, with no sign wrong. With the phonons' own scattering they differed by 39%, with no sign wrong, in the 14 that gave a value. Most of the measurements are of films or were read off figures, and three doubtful ones were left out. Other studies of three of our worst misses, which we looked for only afterwards, differ from those used by up to tenfold and lie nearer to ours, so these figures may overstate our errors up to twofold.", "doubts": ["Dispersion may matter to its structure, and was left out, so any weakly bound layers or chains may lie too far apart.", "Some of these results are doubtful; see the notes after them."], "with_the_phonons'_scattering": "Its phonons weren't calculated, so its stability is unchecked too.", "Hall_coefficient_at_295_K_for_assumed_scattering_1e-10_m3_C": {"r²SCAN": {"equal_mean_free_paths": {"field along a": -59.7, "field along c": 34.2, "mean": -28.4}, "equal_relaxation_times": {"field along a": -131.0, "field along c": -18.3, "mean": -93.2}}, "PBEsol": {"equal_mean_free_paths": {"field along a": -32.3, "field along c": 32.3, "mean": -10.8}, "equal_relaxation_times": {"field along a": -71.4, "field along c": -0.057, "mean": -47.6}}, "LAK": {"equal_mean_free_paths": {"field along a": -66.2, "field along c": 33.3, "mean": -33.0}, "equal_relaxation_times": {"field along a": -164.0, "field along c": -31.8, "mean": -120.0}}, "HSE06": {"equal_mean_free_paths": {"field along a": -94.3, "field along c": 45.9, "mean": -47.6}, "equal_relaxation_times": {"field along a": -228.0, "field along c": -46.1, "mean": -167.0}}, "r²SCAN with spin–orbit coupling": {"equal_mean_free_paths": {"field along a": -40.7, "field along c": 38.3, "mean": -14.4}, "equal_relaxation_times": {"field along a": -99.2, "field along c": -16.6, "mean": -71.7}}}, "its_mean_for_equal_paths": {"sign": "All 5 methods with a value have it negative, though they share that assumption.", "range_across_methods_1e-10_m3_C": 36.8, "as_percent_of_their_mean_size": 140.0}, "from_that_mean": {"r²SCAN": {"sign": "as of electrons", "Hall_density_1e22_per_cm3": 0.22, "Hall_density_per_atom": 0.0569, "Hall_mobility_for_each_nm_of_path_cm2_V_s": 2.68}, "PBEsol": {"sign": "as of electrons", "Hall_density_1e22_per_cm3": 0.579, "Hall_density_per_atom": 0.15, "Hall_mobility_for_each_nm_of_path_cm2_V_s": 1.43}, "LAK": {"sign": "as of electrons", "Hall_density_1e22_per_cm3": 0.189, "Hall_density_per_atom": 0.0488, "Hall_mobility_for_each_nm_of_path_cm2_V_s": 3.06}, "HSE06": {"sign": "as of electrons", "Hall_density_1e22_per_cm3": 0.131, "Hall_density_per_atom": 0.0339, "Hall_mobility_for_each_nm_of_path_cm2_V_s": 3.45}, "r²SCAN with spin–orbit coupling": {"sign": "as of electrons", "Hall_density_1e22_per_cm3": 0.434, "Hall_density_per_atom": 0.112, "Hall_mobility_for_each_nm_of_path_cm2_V_s": 1.41}}, "by_band_in_r²SCAN_for_equal_paths": {"about": "The bands near the Fermi level, upwards in energy, but for those with next to no part. Two that a screw axis sticks together on a face of the zone count as one.", "bands": [{"percent_of_the_conductivity": 0.2, "part_of_the_mean_Hall_coefficient_1e-10_m3_C": 0.301}, {"percent_of_the_conductivity": 49.2, "part_of_the_mean_Hall_coefficient_1e-10_m3_C": 72.3}, {"percent_of_the_conductivity": 50.6, "part_of_the_mean_Hall_coefficient_1e-10_m3_C": -101.0}]}, "magnetoresistance": {"about": "The rise of the resistivity in a field, in % and to no finer than 0.001, for equal paths. It depends only on the field times the path. A mean is over fields and currents along x, y and z. These values have no lab check.", "transverse_mean": {"r²SCAN": {"100 T nm": 4.3, "1000 T nm": 170.0}, "PBEsol": {"100 T nm": 3.5, "1000 T nm": 150.0}, "LAK": {"100 T nm": 4.2, "1000 T nm": 170.0}, "HSE06": {"100 T nm": 5.3, "1000 T nm": 210.0}, "r²SCAN with spin–orbit coupling": {"100 T nm": 4.0, "1000 T nm": 160.0}}, "longitudinal_mean": {"r²SCAN": {"100 T nm": 1.6, "1000 T nm": 28.0}, "PBEsol": {"100 T nm": 1.2, "1000 T nm": 21.0}, "LAK": {"100 T nm": 1.6, "1000 T nm": 27.0}, "HSE06": {"100 T nm": 2.0, "1000 T nm": 30.0}, "r²SCAN with spin–orbit coupling": {"100 T nm": 1.4, "1000 T nm": 25.0}}, "in_r²SCAN_at_100_T_nm": {"field along x": {"current along x": 1.3, "current along y": 3.9, "current along z": 3.2}, "field along y": {"current along x": 3.8, "current along y": 1.5, "current along z": 3.3}, "field along z": {"current along x": 5.8, "current along y": 5.8, "current along z": 1.9}}}, "Fermi_surface": {"r²SCAN": {"rho_lambda_1e-16_ohm_m2": {"along a": 85.8, "along c": 198.0, "mean": 106.0}, "mean_speed_1e5_m_s": 2.51, "ballistic_conductance_1e15_S_m2": {"(0001)": 0.0488, "(10-10)": 0.0797, "(11-20)": 0.0814, "(10-11)": 0.0587}}, "PBEsol": {"rho_lambda_1e-16_ohm_m2": {"along a": 61.1, "along c": 141.0, "mean": 75.3}, "mean_speed_1e5_m_s": 2.28, "ballistic_conductance_1e15_S_m2": {"(0001)": 0.068, "(10-10)": 0.112, "(11-20)": 0.114, "(10-11)": 0.0828}}, "LAK": {"rho_lambda_1e-16_ohm_m2": {"along a": 88.0, "along c": 198.0, "mean": 108.0}, "mean_speed_1e5_m_s": 2.66, "ballistic_conductance_1e15_S_m2": {"(0001)": 0.0484, "(10-10)": 0.0779, "(11-20)": 0.0795, "(10-11)": 0.0579}}, "HSE06": {"rho_lambda_1e-16_ohm_m2": {"along a": 111.0, "along c": 266.0, "mean": 138.0}, "mean_speed_1e5_m_s": 2.87, "ballistic_conductance_1e15_S_m2": {"(0001)": 0.0364, "(10-10)": 0.0613, "(11-20)": 0.0627, "(10-11)": 0.0448}}, "r²SCAN with spin–orbit coupling": {"rho_lambda_1e-16_ohm_m2": {"along a": 83.5, "along c": 185.0, "mean": 102.0}, "mean_speed_1e5_m_s": 2.56, "ballistic_conductance_1e15_S_m2": {"(0001)": 0.0516, "(10-10)": 0.0824, "(11-20)": 0.0838, "(10-11)": 0.0613}}}, "at_0_K": {"Hall_coefficient_1e-10_m3_C": {"r²SCAN": {"equal_mean_free_paths": {"field along a": -49.3, "field along c": 113.0, "mean": 4.66}, "equal_relaxation_times": {"field along a": -328.0, "field along c": -14.7, "mean": -223.0}}, "PBEsol": {"equal_mean_free_paths": {"field along a": -25.8, "field along c": 79.0, "mean": 9.15}, "equal_relaxation_times": {"field along a": -164.0, "field along c": 3.7, "mean": -108.0}}, "LAK": {"equal_mean_free_paths": {"field along a": -56.1, "field along c": 92.4, "mean": -6.58}, "equal_relaxation_times": {"field along a": -330.0, "field along c": -35.7, "mean": -232.0}}, "HSE06": {"equal_mean_free_paths": {"field along a": -37.3, "field along c": 202.0, "mean": 42.4}, "equal_relaxation_times": {"field along a": -642.0, "field along c": -54.5, "mean": -446.0}}, "r²SCAN with spin–orbit coupling": {"equal_mean_free_paths": {"field along a": -37.7, "field along c": 84.3, "mean": 2.96}, "equal_relaxation_times": {"field along a": -149.0, "field along c": 8.08, "mean": -96.7}}}, "largest_change_of_a_component_with_finer_meshes_and_sheets_in_r²SCAN": {"equal_mean_free_paths": {"1e-10_m3_C": 0.077, "percent_of_the_largest_component": 0.1}, "equal_relaxation_times": {"1e-10_m3_C": 0.44, "percent_of_the_largest_component": 0.1}}}, "copper_calculated_likewise": {"Hall_coefficient_at_295_K_1e-10_m3_C": {"with_the_phonons'_scattering": {"r²SCAN": -0.399, "PBEsol": -0.389, "RPBE": -0.477}, "equal_mean_free_paths": {"r²SCAN": -0.357, "PBEsol": -0.358, "LAK": -0.35, "HSE06": -0.375}, "equal_relaxation_times": {"r²SCAN": -0.452, "PBEsol": -0.453, "LAK": -0.444, "HSE06": -0.472}}, "transverse_magnetoresistance_at_100_T_nm_percent": {"r²SCAN": 0.027, "PBEsol": 0.027, "LAK": 0.027, "HSE06": 0.028}}, "structure_in_r²SCAN": {"conventional_cell": {"lengths_A": [7.928, 7.928, 4.2758], "angles_deg": [90.0, 90.0, 120.0]}, "primitive_vectors_A": [[7.928, 0.0, 0.0], [-3.964, 6.8659, 0.0], [0.0, 0.0, 4.2758]], "fractional_sites": [["Lu", 0.3943, 0.0, 0.0], ["Lu", 0.0, 0.3943, 0.0], ["Lu", 0.6057, 0.6057, 0.0], ["Lu", 0.7613, 0.0, 0.5], ["Lu", 0.0, 0.7613, 0.5], ["Lu", 0.2387, 0.2387, 0.5], ["Mo", 0.0, 0.0, 0.0], ["Sb", 0.3333, 0.6667, 0.5], ["Sb", 0.6667, 0.3333, 0.5]]}, "notes_on_the_results": {"doubts": ["For a field along at least one axis, the Hall coefficient's sign depends on the scattering.", "In r²SCAN its bands' parts of the mean Hall coefficient for equal paths nearly cancel, so unequal scattering could change even its sign.", "In r²SCAN its ρλ differs 2.3-fold between directions, so a polycrystal's Hall coefficient can lie far from this mean."]}, "run_times": ["r²SCAN relaxation of the crystal, with a search for lower electronic states, in our DFT code (9 atoms): 242 s on 32 vCPUs (AMD EPYC 9755).", "r²SCAN Fermi sheets at 295 K, with their orbits in a magnetic field, in our DFT code (9 atoms): 265 s on 16 vCPUs (Intel Xeon).", "r²SCAN Fermi sheets at 0 K, with their orbits in a magnetic field, in our DFT code, 2 runs (9 atoms): 24 to 133 s each on 16 vCPUs (AMD EPYC, Intel Xeon).", "PBEsol Fermi sheets at 295 K, with their orbits in a magnetic field, in our DFT code (9 atoms): 191 s on 16 vCPUs (AMD EPYC).", "PBEsol Fermi sheets at 0 K, with their orbits in a magnetic field, in our DFT code (9 atoms): 24 s on 16 vCPUs (AMD EPYC).", "LAK Fermi sheets at 295 K, with their orbits in a magnetic field, in our DFT code (9 atoms): 63 s on 16 vCPUs (AMD EPYC).", "LAK Fermi sheets at 0 K, with their orbits in a magnetic field, in our DFT code (9 atoms): 74 s on 16 vCPUs (Intel Xeon).", "HSE06 Fermi sheets at 295 K, with their orbits in a magnetic field, in our DFT code (9 atoms): 126 s on 16 vCPUs (AMD EPYC).", "HSE06 Fermi sheets at 0 K, with their orbits in a magnetic field, in our DFT code (9 atoms): 187 s on 16 vCPUs (Intel Xeon).", "r²SCAN with spin–orbit coupling Fermi sheets at 295 K, with their orbits in a magnetic field, in our DFT code (9 atoms): 249 s on 16 vCPUs (AMD EPYC).", "r²SCAN with spin–orbit coupling Fermi sheets at 0 K, with their orbits in a magnetic field, in our DFT code (9 atoms): 151 s on 16 vCPUs (AMD EPYC)."]}